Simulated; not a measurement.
{"material": "amorphous SiO₂/largely crystalline HfO₂ with an oxide layer of 50% Ga and 50% Mo", "family": "dipole layers between amorphous silica and largely crystalline hafnia", "design": {"dopant": "Ga", "codopant": "Mo", "share": 50}, "added_cations_1e14_per_cm2": {"Ga": 3.63, "Mo": 3.63}, "method": "Learned potentials made this structure. NEP89 quenched the two films, and PET-MAD relaxed them, and then, with every mass set to 25 u, melted the middle of the stack at 5000 K, held it at 3200 K for 4.5 ps, cooled it to 1400 K in 9 ps and then to 100 K, and relaxed it. r²SCAN at 500 eV (PAW, Γ point, dipole correction) then relaxed it for up to 12 steps, towards 0.12 eV/Å. Atoms tagged 0 stayed where the potentials put them, and those tagged 2 moved as one body. The undoped stacks' and crystalline oxides' values were calculated beforehand in the DFT code, with the same PAW files. A threshold shift is the vacuum step of a blank, which is the same stack with a layer of HfO₂, less this stack's.", "check_against_measurements": "This method missed its check: for six elements, differences between mean shifts were 0.32 V off, where 0.25 was allowed and predicting no change gives 0.44. That supports a large change's direction, and not its size. The other quantities are unchecked. No measured shift was compared for Ga. No measured shift was compared for Mo.", "limits": "There is no silicon channel, gate metal or fixed charge, and the layer was put at the interface by hand. The potentials have no explicit long-range electrostatics. PET-MAD's energies favour large dipoles more than r²SCAN's do, so it probably exaggerates differences between layers. The slab's free faces can set its gap. The melt's height is fixed by an assumed volume for each oxide, which the added thickness mostly repeats.", "note": "This is one small glass. Its step scatters from glass to glass by 0.6 to 1.2 V, depending on the layer, so only the mean of many is a prediction. A state's shares are as the DFT code divides it among the atoms, and another division would give other shares.", "zero_of_the_shifts": "The blank only adds HfO₂ to HfO₂, which should shift nothing, yet its vacuum step lies 0.26 ± 0.05 V from that of the stack with no layer, for an unknown cause. So the zero of these shifts is unsure by about that much, and those from the blank were mostly more negative than the measured ones.", "threshold_shift_of_all_cells_V": {"mean": -0.004, "standard_error": 0.075, "cells": 128, "mean_from_the_stack_with_no_layer": 0.261}, "r2SCAN": {"vacuum_step_hafnia_less_silica_eV": -1.388, "slab_gap_eV": 2.766, "highest_filled_state_shares": {"O": 0.95, "Si": 0.0, "Hf": 0.05, "Ga": 0.0, "Mo": 0.0}, "lowest_empty_state_shares": {"O": 0.4, "Si": 0.0, "Hf": 0.02, "Ga": 0.0, "Mo": 0.58}, "threshold_shift_V": -0.508, "largest_force_left_eV_per_angstrom": 0.112, "dopants": {"Ga": {"effective_coordination_number": 3.93, "oxygen_bond_angstrom": 1.858, "share_of_its_oxygens_on_Si": 0.31, "share_of_its_oxygens_on_Hf": 0.69}, "Mo": {"effective_coordination_number": 3.94, "oxygen_bond_angstrom": 1.786, "share_of_its_oxygens_on_Si": 0.12, "share_of_its_oxygens_on_Hf": 0.44}}, "Si_O_Si_bridges": 45, "oxygens_on_one_Si": 6, "O_O_bonds": 0}, "structure_from_the_learned_potentials": {"cell_angstrom": [10.5, 10.5, 30.0], "elements": "O O O O Si Si O Si Si Si Si O O Si O O O O Si O O O Si O O O Si Si O Si Si Si Si O O O O Si O O O Si O Si O O O O Si O O O O O O Si Si O Si O O O O O Si O O O O Si O O Hf O O O O O O O O O O O O O O Hf O Hf O Hf O O Hf O O O O O Hf Hf O Hf O O O O O Hf O Hf Hf Hf O Hf O Hf O Hf O O O O O O Hf Hf Hf O Hf O O O Hf Hf Hf O O O O Hf Hf O Ga O Ga O O Ga O O O O O O O Mo O O O O Mo O Mo Mo Ga O O O", "tags": "11100110101111110100100100100100010101110111101110000011010011101010010111211112112221122211221212112121222222211222121212121112221211212112111211111111111111111111111111", "positions_angstrom": [[1.915, 4.878, 11.414], [9.97, 8.538, 12.244], [1.382, 3.516, 14.599], [1.158, 9.436, 7.502], [10.282, 9.322, 8.308], [5.53, 6.545, 12.787], [3.37, 10.111, 13.012], [3.871, 9.848, 6.816], [0.522, 2.297, 13.921], [7.702, 5.45, 6.768], [3.82, 0.237, 9.738], [3.66, 6.793, 10.709], [0.775, 6.935, 10.361], [1.966, 3.875, 16.081], [4.685, 9.176, 16.623], [10.04, 2.985, 12.799], [6.388, 6.367, 6.568], [1.58, 9.366, 11.397], [8.786, 3.986, 9.161], [4.925, 8.612, 6.646], [10.259, 4.632, 9.533], [4.45, 1.598, 9.138], [5.206, 7.167, 7.329], [7.844, 9.798, 11.746], [5.641, 7.363, 8.894], [8.546, 9.056, 5.728], [2.896, 6.052, 11.993], [4.771, 2.083, 7.624], [7.656, 3.997, 6.033], [1.12, 5.345, 10.035], [1.164, 9.407, 5.89], [3.706, 4.853, 8.224], [9.131, 0.048, 6.131], [4.87, 4.908, 9.365], [3.899, 6.18, 7.289], [8.428, 3.243, 10.573], [9.299, 10.493, 7.761], [9.004, 2.294, 11.771], [5.799, 0.105, 13.146], [6.677, 6.146, 13.829], [9.624, 7.906, 7.848], [9.411, 9.785, 11.294], [1.885, 7.131, 12.696], [7.354, 0.296, 12.944], [4.748, 9.852, 10.768], [0.422, 7.996, 5.482], [2.682, 0.91, 10.706], [6.147, 6.266, 11.293], [5.113, 6.364, 10.063], [3.931, 3.467, 7.393], [6.352, 2.299, 7.492], [4.395, 0.877, 6.581], [0.125, 0.099, 5.425], [2.744, 9.601, 5.631], [0.436, 4.142, 19.03], [2.181, 0.208, 12.088], [9.46, 7.758, 6.212], [9.995, 9.343, 9.87], [7.792, 2.586, 6.839], [8.871, 6.288, 5.992], [2.039, 7.976, 16.304], [7.686, 1.826, 12.6], [10.014, 9.255, 16.595], [8.246, 1.367, 5.849], [4.767, 9.614, 12.396], [8.867, 2.793, 8.05], [1.393, 1.201, 13.071], [2.251, 5.004, 8.923], [7.91, 5.144, 8.373], [0.895, 7.926, 11.674], [3.472, 9.816, 8.404], [9.759, 0.89, 11.33], [1.692, 2.428, 19.236], [3.729, 6.092, 17.92], [1.399, 9.415, 24.573], [8.132, 10.391, 14.344], [3.564, 3.926, 16.035], [7.877, 4.147, 19.236], [6.421, 5.217, 17.116], [6.641, 5.917, 24.575], [3.149, 9.45, 20.985], [5.338, 3.342, 18.554], [1.713, 7.665, 22.756], [9.456, 9.42, 24.523], [9.453, 5.924, 24.53], [8.47, 2.537, 17.273], [3.06, 2.343, 20.931], [5.494, 0.667, 24.144], [4.244, 4.174, 22.563], [8.086, 5.921, 23.053], [5.55, 0.444, 18.67], [4.275, 7.783, 20.33], [4.243, 0.668, 22.558], [6.969, 4.169, 22.76], [7.129, 6.11, 18.966], [6.968, 0.669, 22.759], [3.048, 6.082, 20.76], [4.199, 5.927, 24.521], [8.343, 5.994, 20.847], [2.948, 4.04, 19.072], [5.498, 4.169, 24.147], [4.361, 0.585, 20.512], [6.968, 7.669, 22.762], [4.504, 3.984, 20.413], [1.717, 0.667, 22.756], [9.496, 0.669, 22.569], [9.455, 2.419, 24.524], [6.642, 9.419, 24.575], [1.714, 4.171, 22.75], [2.831, 9.417, 23.039], [4.2, 9.42, 24.512], [9.674, 0.603, 20.412], [1.188, 9.274, 18.082], [0.251, 0.667, 24.15], [9.495, 4.171, 22.57], [5.493, 7.668, 24.148], [0.323, 2.274, 20.68], [0.252, 4.168, 24.151], [8.315, 7.807, 18.974], [0.249, 7.666, 24.154], [3.121, 0.928, 18.873], [1.398, 5.914, 24.574], [8.392, 9.388, 20.952], [1.398, 2.421, 24.567], [5.592, 5.673, 20.251], [4.634, 1.472, 16.176], [7.036, 2.306, 19.213], [2.834, 5.919, 23.042], [8.084, 9.419, 23.052], [4.201, 2.42, 24.512], [9.544, 4.188, 20.478], [6.642, 2.418, 24.571], [7.943, 7.735, 15.246], [4.374, 6.786, 15.42], [8.086, 2.418, 23.05], [9.716, 7.645, 20.441], [2.833, 2.42, 23.037], [5.67, 2.268, 20.741], [8.354, 2.377, 20.896], [9.496, 7.666, 22.569], [0.326, 9.359, 19.989], [1.766, 5.723, 19.143], [7.003, 9.375, 19.279], [4.243, 7.667, 22.56], [10.424, 6.366, 16.758], [2.964, 8.375, 18.728], [8.02, 4.248, 16.776], [0.49, 7.289, 18.331], [0.374, 5.996, 20.641], [10.182, 1.846, 16.894], [10.244, 1.522, 15.113], [7.288, 9.678, 17.047], [8.145, 0.591, 19.1], [9.091, 5.713, 12.571], [2.364, 10.461, 16.77], [5.151, 8.121, 12.84], [8.884, 5.709, 17.466], [3.684, 7.563, 16.744], [1.395, 2.689, 17.082], [5.757, 7.752, 18.801], [5.635, 9.407, 20.74], [8.407, 4.325, 14.926], [4.07, 0.317, 17.237], [1.404, 5.256, 16.785], [8.552, 5.927, 14.14], [8.409, 9.302, 15.798], [4.705, 4.519, 17.266], [4.151, 5.652, 12.94], [0.275, 0.844, 18.421], [10.084, 6.535, 14.956]]}, "structure_after_r2SCAN": {"cell_angstrom": [10.5, 10.5, 30.0], "elements": "O O O O Si Si O Si Si Si Si O O Si O O O O Si O O O Si O O O Si Si O Si Si Si Si O O O O Si O O O Si O Si O O O O Si O O O O O O Si Si O Si O O O O O Si O O O O Si O O Hf O O O O O O O O O O O O O O Hf O Hf O Hf O O Hf O O O O O Hf Hf O Hf O O O O O Hf O Hf Hf Hf O Hf O Hf O Hf O O O O O O Hf Hf Hf O Hf O O O Hf Hf Hf O O O O Hf Hf O Ga O Ga O O Ga O O O O O O O Mo O O O O Mo O Mo Mo Ga O O O", "tags": "11100110101111110100100100100100010101110111101110000011010011101010010111211112112221122211221212112121222222211222121212121112221211212112111211111111111111111111111111", "positions_angstrom": [[1.912, 4.866, 11.408], [9.954, 8.547, 12.231], [1.378, 3.51, 14.45], [1.158, 9.436, 7.502], [10.282, 9.322, 8.308], [5.523, 6.524, 12.784], [3.366, 10.098, 12.992], [3.871, 9.848, 6.816], [0.51, 2.295, 13.794], [7.702, 5.45, 6.768], [3.835, 0.228, 9.729], [3.646, 6.801, 10.705], [0.752, 6.913, 10.357], [1.99, 3.825, 15.924], [4.725, 9.17, 16.315], [10.036, 2.998, 12.682], [6.388, 6.367, 6.568], [1.592, 9.328, 11.376], [8.786, 3.986, 9.161], [4.925, 8.612, 6.646], [10.264, 4.593, 9.542], [4.45, 1.598, 9.138], [5.206, 7.167, 7.329], [7.797, 9.783, 11.653], [5.641, 7.363, 8.894], [8.546, 9.056, 5.728], [2.885, 6.049, 11.983], [4.771, 2.083, 7.624], [7.656, 3.997, 6.033], [1.117, 5.328, 10.033], [1.164, 9.407, 5.89], [3.706, 4.853, 8.224], [9.131, 0.048, 6.131], [4.864, 4.914, 9.367], [3.899, 6.18, 7.289], [8.369, 3.246, 10.547], [9.299, 10.493, 7.761], [8.965, 2.287, 11.715], [5.802, 0.085, 13.143], [6.699, 6.072, 13.77], [9.624, 7.906, 7.848], [9.379, 9.77, 11.26], [1.859, 7.112, 12.688], [7.34, 0.282, 12.864], [4.76, 9.844, 10.767], [0.422, 7.996, 5.482], [2.677, 0.879, 10.672], [6.132, 6.277, 11.283], [5.101, 6.372, 10.059], [3.931, 3.467, 7.393], [6.352, 2.299, 7.492], [4.395, 0.877, 6.581], [0.125, 0.099, 5.425], [2.744, 9.601, 5.631], [0.411, 3.99, 18.822], [2.186, 0.174, 12.049], [9.46, 7.758, 6.212], [10.017, 9.328, 9.867], [7.792, 2.586, 6.839], [8.871, 6.288, 5.992], [2.164, 7.894, 16.124], [7.655, 1.822, 12.558], [10.09, 9.188, 16.407], [8.246, 1.367, 5.849], [4.768, 9.593, 12.393], [8.867, 2.793, 8.05], [1.374, 1.183, 12.982], [2.251, 5.004, 8.923], [7.91, 5.144, 8.373], [0.875, 7.911, 11.663], [3.472, 9.816, 8.404], [9.708, 0.878, 11.284], [1.697, 2.305, 19.055], [3.724, 6.037, 17.821], [1.398, 9.301, 24.344], [8.212, 10.348, 14.195], [3.578, 3.926, 15.844], [7.85, 4.058, 19.032], [6.46, 5.151, 16.93], [6.64, 5.803, 24.347], [3.145, 9.321, 20.769], [5.329, 3.281, 18.34], [1.712, 7.551, 22.527], [9.456, 9.306, 24.294], [9.452, 5.81, 24.302], [8.484, 2.472, 17.108], [3.07, 2.227, 20.7], [5.493, 0.553, 23.915], [4.243, 4.06, 22.334], [8.085, 5.807, 22.825], [5.511, 0.368, 18.44], [4.29, 7.646, 20.082], [4.242, 0.554, 22.329], [6.968, 4.055, 22.531], [7.137, 6.032, 18.766], [6.967, 0.555, 22.531], [3.012, 5.997, 20.545], [4.198, 5.813, 24.292], [8.331, 5.91, 20.617], [2.934, 3.924, 18.881], [5.496, 4.055, 23.919], [4.339, 0.449, 20.282], [6.966, 7.555, 22.533], [4.503, 3.884, 20.195], [1.716, 0.553, 22.527], [9.495, 0.555, 22.341], [9.454, 2.305, 24.296], [6.641, 9.305, 24.347], [1.713, 4.057, 22.521], [2.83, 9.303, 22.811], [4.199, 9.306, 24.284], [9.662, 0.503, 20.198], [1.279, 9.246, 17.89], [0.25, 0.553, 23.922], [9.494, 4.057, 22.342], [5.492, 7.554, 23.919], [0.326, 2.151, 20.498], [0.251, 4.054, 23.922], [8.324, 7.726, 18.749], [0.248, 7.552, 23.925], [3.04, 0.735, 18.669], [1.397, 5.8, 24.345], [8.396, 9.283, 20.722], [1.397, 2.307, 24.338], [5.561, 5.626, 20.037], [4.621, 1.468, 15.991], [7.017, 2.214, 18.996], [2.833, 5.805, 22.814], [8.083, 9.305, 22.823], [4.2, 2.306, 24.283], [9.525, 4.085, 20.256], [6.641, 2.304, 24.343], [8.027, 7.673, 15.054], [4.55, 6.646, 15.382], [8.085, 2.304, 22.821], [9.733, 7.564, 20.214], [2.832, 2.306, 22.809], [5.655, 2.166, 20.515], [8.342, 2.273, 20.663], [9.495, 7.552, 22.341], [0.343, 9.284, 19.78], [1.738, 5.58, 18.933], [7.003, 9.282, 19.039], [4.242, 7.553, 22.331], [10.461, 6.344, 16.582], [3.105, 8.426, 18.471], [8.062, 4.187, 16.61], [0.573, 7.251, 18.143], [0.337, 5.876, 20.403], [10.204, 1.82, 16.732], [10.21, 1.519, 14.96], [7.339, 9.6, 16.848], [8.124, 0.499, 18.884], [9.076, 5.715, 12.417], [2.363, 10.417, 16.491], [5.15, 8.104, 12.86], [8.947, 5.635, 17.314], [3.8, 7.517, 16.621], [1.449, 2.605, 16.894], [5.76, 7.663, 18.5], [5.635, 9.282, 20.49], [8.464, 4.268, 14.772], [4.063, 0.252, 16.99], [1.4, 5.178, 16.654], [8.581, 5.882, 14.004], [8.486, 9.241, 15.622], [4.724, 4.505, 17.074], [4.138, 5.643, 12.926], [0.263, 0.771, 18.214], [10.147, 6.468, 14.787]]}, "run_times": ["melt and quench of 2 cells with the learned potential PET-MAD, 64 runs (170 atoms): 2,516 to 6,238 s each on 4 vCPUs (AMD EPYC, Intel Xeon).", "r²SCAN relaxation, 128 runs (170 atoms): 104 to 777 s each on 16 vCPUs (AMD EPYC, Intel Xeon).", "HSE06 single point, 4 runs (170 atoms): 717 to 987 s each on 16 vCPUs (AMD EPYC, Intel Xeon)."]}